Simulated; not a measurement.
{"formula": "YMgO(BO3)", "space_group": "Pnma", "property": "spin–orbit splittings at the band edges", "method": {"name": "r²SCAN with spin–orbit coupling", "program": "dft", "known_error": "In our tests on 11 semiconductors with no atom heavier than tellurium, r²SCAN's split-off energies were typically 5% under the measured ones (in Carrier and Wei, arXiv:cond-mat/0403409), while its gaps are usually too narrow, and its spin splittings have had only one test against measurement (Sakano et al., arXiv:1205.3005)."}, "notes": ["The bands, and so the gap, were made self-consistent with spin–orbit coupling, with no atom moved.", "The crystal has an inversion, which with time reversal keeps every level twofold, so no band's spins are split.", "The remaining notes are on the crystal's structure and ground state.", "The gap in r²SCAN is typically 20 to 30% too narrow, by our tests."], "structure": {"cell": {"a": 9.782, "b": 3.459, "c": 9.491}, "sites": [["Mg", "4c", 0.0884, 0.25, 0.1953], ["Y", "4c", 0.1203, 0.25, 0.5925], ["B", "4c", 0.1764, 0.25, 0.8821], ["O", "4c", 0.0104, 0.25, 0.386], ["O", "4c", 0.0404, 0.25, 0.8436], ["O", "4c", 0.2169, 0.25, 0.0224], ["O", "4c", 0.2732, 0.25, 0.7745]], "relaxed_in": "r²SCAN", "starting_structure": "a guess, made by putting other elements into a known structure and scaling its cell"}, "values": {"r²SCAN_gap_without_the_coupling_eV": 5.03, "r²SCAN_gap_with_the_coupling_eV": 5.03, "valence_top_at": "Γ", "conduction_bottom_at": "Γ", "valence_spin_splitting_meV": 0, "valence_spin_splitting_coefficient_α_eV_Å": 0, "conduction_spin_splitting_meV": 0, "conduction_spin_splitting_coefficient_α_eV_Å": 0}, "ground_state": {"method": "r²SCAN", "program": "dft", "energy_above_hull_meV_per_atom": 60, "magnetic_order": "none"}, "notes_on_the_results": {"notes": ["Without the coupling, neither edge is a threefold level that lies clear of the other bands, so no split-off energy is given."]}, "run_times": {"this_property": ["r²SCAN+SOC single point with band energies (28 atoms, 32 k-points, with a search for the band edges over many further k-points): 27 s on 16 vCPUs (AMD EPYC)."]}}